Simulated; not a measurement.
{"formula": "KIO3", "space_group": "R3c", "property": "spontaneous polarisation and its reversal", "method": {"name": "r²SCAN, with a search for a non-polar structure from which the Berry phase could be followed, at 0 K", "program": "The DFT code, with our own scripts for that search", "known_error": "In our tests on eight crystals a second program repeated the reference's energy within about 4 meV per atom, but those references all had sound paths to their crystals, and lay less than 200 meV per atom above them."}, "notes": ["The reference was relaxed with its symmetry held, and is given with its own axes, origin and order of sites.", "The search went on to far references, which take a large shear, or a shift of over 1.2 Å for some atom or 0.56 Å as a root mean square.", "Of two far references that were found, DFT was given only the one that a learned potential, PET-OMat, chose after relaxing each itself. No value here is the potential's.", "References were sought only in the crystal's primitive cell. An antipolar order that needs a larger cell wasn't tried, and could lie far lower, even below the crystal.", "The values leave out spin–orbit coupling.", "The remaining notes are on the crystal's structure and ground state.", "The gap in r²SCAN is typically 20 to 30% too narrow, by our tests.", "With spin–orbit coupling a gap in r²SCAN is usually too narrow, so it needn't be nearer the real one than the gap without."], "caution": "Some of these results are doubtful; see the notes after them.", "values": {"spontaneous_polarisation_μC_per_cm2": null, "switching_barrier_upper_bound_meV_per_atom": null, "polar_well_depth_upper_bound_meV_per_atom": null, "ideal_switching_field_upper_bound_MV_per_cm": null, "reference_energy_above_the_crystal_meV_per_atom": 237, "reference_structure": {"space_group": "Pm-3m", "cell": {"a": 4.159}, "sites": [["K", "1a", 0, 0, 0], ["I", "1b", 0.5, 0.5, 0.5], ["O", "3c", 0, 0.5, 0.5]]}}, "structure": {"cell": {"a": 6.295, "c": 15.536}, "sites": [["K", "6a", 0, 0, 0], ["I", "6a", 0, 0, 0.2496], ["O", "18b", 0.047, 0.4632, 0.4711]], "relaxed_in": "r²SCAN", "starting_structure": "a calculated one from the Materials Project"}, "ground_state": {"method": "r²SCAN", "program": "dft", "energy_above_hull_meV_per_atom": 0, "magnetic_order": "none"}, "notes_on_the_results": {"notes": ["No polarisation or barrier is given. The reference is a non-polar structure halfway to the reversed crystal, but it has no gap, or one under 0.15 eV, in r²SCAN (whose gaps are usually too narrow). Each atom is taken straight to a nearby place of its kind in the reversed copy, so routes on which a group turns far, and most on which layers slide, aren't tried.", "Another reference, in space group R-3c, lies 566 meV per atom above the crystal. It gives no polarisation, since it has no gap, or one under 0.15 eV, in r²SCAN (whose gaps are usually too narrow).", "With no path to it, a reference this high says little of how firmly the crystal is polar, and no depth is given for the polar well.", "A far one, in space group Pm-3m, lies 237 meV per atom above the crystal. It gives no polarisation, since it has no gap, or one under 0.15 eV, in r²SCAN (whose gaps are usually too narrow)."]}, "run_times": {"this_property": ["r²SCAN relaxation, 5 runs (10 atoms): from 11 s (4×4×4 k-mesh, 7 steps) to 23 s (60 k-points, 13 steps) on 4 vCPUs (AMD EPYC), summing to 74 s.", "r²SCAN relaxation, 4 runs (10 atoms): from 8 s (7×7×7 k-mesh, 5 steps) to 14 s (300 k-points, 5 steps) on 16 vCPUs (AMD EPYC), summing to 43 s.", "r²SCAN single point, 3 runs (10 atoms): from 9 s (9×9×9 k-mesh) to 15 s (432 k-points) on 4 vCPUs (AMD EPYC), summing to 33 s.", "The learned potential PET-OMat, screening of polarisation-switching paths (10 atoms, 2 paths): 13 s on 4 vCPUs (Intel Xeon).", "Together these used 19 vCPU-minutes."]}}